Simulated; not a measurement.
{"formula": "Ti8CuSn2", "space_group": "C2/m", "property": "relaxed structure and formation energy", "method": {"name": "r²SCAN", "program": "dft", "known_error": "On alloys and other crystals with few anions or none in our tests, it missed measured formation enthalpies by 0.05 eV per atom and volumes by 1.5% on average. Its competing phases and elements may have used any of our builds. Put on one zero, their energies agreed within 0.13 meV per atom in nine of ten, but about one magnetic run in fifty ended in another state."}, "notes": ["A learned potential took the relaxation's first steps, and DFT finished it. No distortion of lower symmetry was looked for, except any that an order of spins or orbitals brings, so the crystal may be unstable against one.", "The values with spin–orbit coupling rest on a further run, with no atom moved and the spins started along c. All the others leave it out.", "The hull is built from a list of measured and predicted phases of these elements, in the same method. Most of those were relaxed by a learned potential and then loosely by DFT, which in a few left the potential's cell as it was.", "In our tests the cohesive energies of 22 transition metals missed by 0.4 eV per atom on average, and a compound carries its elements' errors in proportion.", "The states at the Fermi level are averaged over about 0.1 eV.", "A label such as Ti1 counts that element's sites, in the structure's order.", "The formation energy is relative to ω-Ti (lower in r²SCAN than its usual form), fcc Cu and grey Sn.", "Our list of phases has no other structure of this formula, so none was compared.", "r²SCAN puts grey tin, the reference for Sn, about 0.1 eV per atom too far below white tin, the metal (against the real difference in Mehl et al., arXiv:2010.07168). So a metal's formation energy can be about 0.1 eV too high for each Sn atom, as our fit to measured intermetallics also finds, with a wide scatter. That changes its energy above the hull only where elemental Sn is a competing phase.", "r²SCAN can give a metal moments that are too large, or that the real one lacks, and can choose the wrong order."], "values": {"formation_energy_eV_per_atom": -0.227, "energy_above_hull_meV_per_atom": 55, "cohesive_energy_eV_per_atom": 4.58, "band_gap_eV": 0.0, "states_at_fermi_level_per_eV_per_atom": 0.63, "unenhanced_sommerfeld_coefficient_mJ_per_K2_per_mol_of_atoms": 1.48, "density_g_per_cm3": 5.92, "volume_Å3_per_atom": 17.44, "magnetic_order": "antiferromagnetic", "kind_of_order_is_decided_in_this_method": true, "net_moment_μB_per_formula_unit": 0.0, "formation_energy_with_spin_orbit_eV_per_atom": -0.227, "band_gap_with_spin_orbit_eV": 0.0, "states_at_fermi_level_with_spin_orbit_per_eV_per_atom": 0.63, "dimensions_of_bonding": 3, "is_polar": false, "nearest_neighbours_Å": {"Ti–Cu": 2.59, "Ti–Ti": 2.69, "Ti–Sn": 2.85}, "neighbours": {"Ti1": "1 Cu at 2.65 Å, 10 Ti at 2.69 to 3.45 Å and 2 Sn at 2.85 Å [1 more Cu at 3.37 Å]", "Ti2": "1 Cu at 2.59 Å, 8 Ti at 2.70 to 3.32 Å and 3 Sn (2 at 2.86 and 1 at 2.89 Å)", "Ti3": "10 Ti at 2.78 to 3.45 Å and 4 Sn (1 at 2.86, 2 at 3.07 and 1 at 3.10 Å)", "Ti4": "9 Ti at 2.75 to 3.28 Å, 2 Cu at 2.83 Å and 3 Sn (2 at 2.99 and 1 at 3.38 Å)", "Cu": "8 Ti (2 at 2.59, 2 at 2.65 and 4 at 2.83 Å) [cube]", "Sn": "12 Ti at 2.85 to 3.38 Å"}, "shortest_distances_of_other_pairs_Å": {"Cu–Sn": 3.4}, "lowest_mixture_of_other_formulas": [{"formula": "Ti3Sn", "space_group": "Pm-3n", "share_of_atoms": 0.727, "formation_energy_eV_per_atom": -0.344, "structure_is_by_analogy": true}, {"formula": "Ti2Cu", "space_group": "I4/mmm", "share_of_atoms": 0.273, "formation_energy_eV_per_atom": -0.117, "structure_is_from": "the Materials Project"}], "energy_above_that_mixture_meV_per_atom": 55}, "structure": {"cell": {"a": 15.328, "b": 4.607, "c": 5.434, "beta": 89.81}, "sites": [["Ti", "4i", 0.0836, 0, 0.5729], ["Ti", "4i", 0.1623, 0, 0.1278], ["Ti", "4i", 0.2696, 0, 0.6584], ["Ti", "4i", 0.4578, 0, 0.7232], ["Cu", "2a", 0, 0, 0], ["Sn", "4i", 0.3499, 0, 0.1817]], "relaxed_in": "r²SCAN", "before_relaxation": {"source": "a calculated one from the Alexandria database", "space_group": "C2/m", "cell": {"a": 15.284, "b": 4.675, "c": 5.376, "beta": 91.16}, "sites": [["Ti", "4i", 0.0817, 0, 0.5761], ["Ti", "4i", 0.1621, 0, 0.1255], ["Ti", "4i", 0.2661, 0, 0.6561], ["Ti", "4i", 0.4544, 0, 0.7213], ["Cu", "2a", 0, 0, 0], ["Sn", "4i", 0.35, 0, 0.1844]]}}, "run_times": {"relaxation_and_ground_state": ["The learned potential PET-MAD, first guess at the structure, which DFT may not use (11 atoms): 10 s on 4 vCPUs (AMD EPYC).", "r²SCAN single point (11 atoms, 60 k-points, spin-polarised): 40 s on 4 vCPUs (AMD EPYC).", "r²SCAN single point (11 atoms, 240 k-points, spin-polarised, light settings): 2.8 min on 16 vCPUs (AMD EPYC).", "r²SCAN relaxation, 4 runs (spin-polarised): from 37 s (11 atoms, 192 k-points, 6 steps) to 47 s (22 atoms, 96 k-points, 6 steps) on 16 vCPUs (AMD EPYC), summing to 2.8 min.", "r²SCAN single point (11 atoms, 240 k-points, light settings): 16 s on 4 vCPUs (AMD EPYC).", "r²SCAN single point, 56 runs (spin-polarised): from 10 s (11 atoms, 240 k-points, light settings) to 62 s (22 atoms, 120 k-points, light settings) on 16 vCPUs (AMD EPYC), summing to 26 min.", "r²SCAN single point with band energies (22 atoms, 240 k-points, bands at 176 k-points, spin-polarised): 89 s on 16 vCPUs (AMD EPYC).", "r²SCAN single point with density of states (22 atoms, 70 k-points, 560-point k-mesh for the density of states, spin-polarised): 54 s on 16 vCPUs (AMD EPYC).", "r²SCAN+SOC single point with density of states (22 atoms, 70 k-points, 560-point k-mesh for the density of states): 4.4 min on 16 vCPUs (AMD EPYC).", "Together these used 10 vCPU-hours."]}}